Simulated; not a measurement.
{"formula": "C9H15NO2", "space_group": "P1", "property": "band gap under pressure", "method": {"name": "r²SCAN+rVV10, from cells of slightly less and more volume with the shape and atoms relaxed, at 0 K", "program": "dft", "known_error": "In our tests of r²SCAN on nine mostly stiff crystals without moments, the gap's dE/d ln V was on average 1.0 eV from the measured one and its dE/dP 7 meV per GPa, though a soft crystal's error per GPa can be many times that."}, "notes": ["Its molecules, chains or layers are only weakly bound to one another, so the modulus, and any slope per GPa, is rough.", "The remaining notes are on the crystal's structure and ground state.", "In a crystal of molecules, the gap in r²SCAN+rVV10 was typically 35 to 45% narrower than by G₀W₀ in our tests."], "caution": "Some of these results are doubtful; see the notes after them.", "structure": {"cell": {"a": 4.875, "b": 9.853, "c": 9.69, "alpha": 97.79, "beta": 99.53, "gamma": 102.51}, "sites": [["C", "1a", 0, 0, 0], ["C", "1a", 0.0272, 0.1412, 0.4028], ["C", "1a", 0.2092, 0.2349, 0.5405], ["C", "1a", 0.2427, 0.0121, 0.6296], ["C", "1a", 0.2356, 0.2931, 0.0193], ["C", "1a", 0.2933, 0.5722, 0.6017], ["C", "1a", 0.3234, 0.4783, 0.4688], ["C", "1a", 0.3247, 0.0497, 0.0456], ["C", "1a", 0.4384, 0.3528, 0.5092], ["C", "1a", 0.4354, 0.2076, 0.0759], ["C", "1a", 0.5219, 0.5636, 0.3884], ["C", "1a", 0.8223, 0.0174, 0.4331], ["C", "1a", 0.9196, 0.7673, 0.1775], ["C", "1a", 0.8553, 0.5905, 0.9556], ["C", "1a", 0.8992, 0.8429, 0.9365], ["C", "1a", 0.9536, 0.9377, 0.5375], ["C", "1a", 0.9928, 0.7421, 0.0308], ["C", "1a", 0.9961, 0.2159, 0.8963], ["H", "1a", 0.0703, 0.282, 0.6002], ["H", "1a", 0.1111, 0.4378, 0.3984], ["H", "1a", 0.1761, 0.0991, 0.3454], ["H", "1a", 0.1568, 0.5133, 0.6634], ["H", "1a", 0.1301, 0.3232, 0.1066], ["H", "1a", 0.2054, 0.6606, 0.5757], ["H", "1a", 0.2266, 0.7584, 0.045], ["H", "1a", 0.3554, 0.3902, 0.994], ["H", "1a", 0.4078, 0.0077, 0.1382], ["H", "1a", 0.4505, 0.657, 0.3638], ["H", "1a", 0.4174, 0.0113, 0.9567], ["H", "1a", 0.5045, 0.6176, 0.6706], ["H", "1a", 0.5338, 0.3082, 0.4243], ["H", "1a", 0.5368, 0.5005, 0.2893], ["H", "1a", 0.5432, 0.1964, 0.6925], ["H", "1a", 0.611, 0.3919, 0.6037], ["H", "1a", 0.7387, 0.5999, 0.4536], ["H", "1a", 0.691, 0.7628, 0.1695], ["H", "1a", 0.6213, 0.5728, 0.932], ["H", "1a", 0.6638, 0.8154, 0.9077], ["H", "1a", 0.719, 0.0266, 0.8155], ["H", "1a", 0.8013, 0.9024, 0.6043], ["H", "1a", 0.9119, 0.1996, 0.336], ["H", "1a", 0.9692, 0.6865, 0.2377], ["H", "1a", 0.9024, 0.0223, 0.0923], ["H", "1a", 1.0427, 0.8696, 0.2392], ["H", "1a", 0.9807, 0.8411, 0.4764], ["H", "1a", 0.9086, 0.5145, 0.0213], ["H", "1a", 0.9773, 0.8268, 0.8371], ["H", "1a", 0.9229, 0.5665, 0.8551], ["O", "1a", 0.3743, 0.9447, 0.7049], ["O", "1a", 0.569, 0.98, 0.3771], ["O", "1a", 0.6765, 0.2655, 0.1426], ["O", "1a", 0.8932, 0.2798, 0.807], ["N", "1a", 0.3463, 0.1487, 0.6279], ["N", "1a", 0.9005, 0.0772, 0.891]], "relaxed_in": "r²SCAN+rVV10", "starting_structure": "a measured one from the Crystallography Open Database"}, "values": {"gap_slope_with_pressure_meV_per_GPa": -69.9, "gap_slope_with_log_volume_eV": 0.81, "least_direct_gap_slope_with_log_volume_eV": 0.78, "hydrostatic_bulk_modulus_GPa": 11.5}, "ground_state": {"method": "r²SCAN+rVV10", "program": "dft", "energy_above_hull_meV_per_atom": 107, "band_gap_eV": 3.9, "magnetic_order": "none"}, "notes_on_the_results": {"notes": ["With 2% less and more volume (steps of 0.02 in ln V), and the shape and atoms relaxed, the pressure changes by +0.25 and −0.21 GPa, which is a bulk modulus of 11.5 GPa. Each 1% of volume changes a by 0.46%, b by 0.27% and c by 0.33%, and the angles too.", "The r²SCAN+rVV10 gap changes by −16 meV when squeezed and by +16 meV when stretched, so dE/d ln V is 0.81 eV and dE/dP is −69.9 meV per GPa.", "The least direct gap changes by −15 meV when squeezed and by +16 meV when stretched, so its dE/d ln V is 0.78 eV and its dE/dP is −67.4 meV per GPa.", "A slope of under 1 eV in the volume is within the method's error, so even its sign is unsure.", "The remaining notes are on the crystal's structure and ground state.", "Its volume ends 9% smaller than in the measured structure from which it began. The calculation leaves out thermal and zero-point expansion."]}, "run_times": {"this_property": ["r²SCAN+rVV10 relaxation in a fixed cell, 11 runs (54 atoms, 96 k-points): from 54 s (1 step) to 3.6 min (8 steps) on 16 vCPUs (Intel Xeon), summing to 28 min.", "r²SCAN+rVV10 single point with band energies, 3 runs (54 atoms, 20 k-points): from 42 s to 51 s (both of those: bands at 77 k-points) on 16 vCPUs (Intel Xeon), summing to 2.4 min.", "Together these used 8.2 vCPU-hours."]}}